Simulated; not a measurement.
{"formula": "C12H24Cl4CuN6O8S2", "space_group": "P-1", "property": "Bader charges", "method": {"name": "r²SCAN+rVV10, with Bader's analysis of the density", "program": "our DFT code", "known_error": "In our tests on over 100 crystals, our DFT code's and VASP's mean charges of an element differed by 0.01 e in the median, and by about 0.3 e at most, in perchlorates, where our DFT code's match a calculation with all the electrons."}, "notes": ["Sites are numbered by element in the order of the structure's list, and are given only where an element's atoms differ by 0.05 e or more.", "A Bader charge is not an oxidation state: in a salt it's usually smaller, and in an alloy it also counts how the atoms share the space.", "Our own script averages the atoms' charges, and gives any maximum of the density on a bond between two like atoms of a non-metal or metalloid to those atoms.", "The remaining notes are on the crystal's structure and ground state.", "Without a U, the gap in r²SCAN+rVV10 of a compound with moments on an open d shell can be several times too narrow.", "r²SCAN+rVV10 can choose the wrong magnetic order, or give one to a crystal that really has none."], "caution": "The crystal's structure or ground state is in some doubt; see the notes after the results.", "values": {"mean_charges_e": {"N": -1.21, "H": 0.42, "Cu": 1.11, "C": 0.11, "O": -1.37, "S": 3.38, "Cl": -0.25}, "charges_of_unlike_sites_e": {"N1": -1.17, "N2": -1.18, "N3": -1.29, "H1": 0.45, "H2": 0.61, "H3": 0.62, "H4": 0.42, "H5": 0.09, "H6": 0.45, "H7": 0.12, "H8": 0.49, "H9": 0.43, "H10": 0.46, "H11": 0.44, "H12": 0.44, "C1": 0.04, "C2": 0.07, "C3": 0.04, "C4": 0.07, "C5": 0.58, "C6": -0.15, "O1": -1.24, "O2": -1.42, "O3": -1.42, "O4": -1.41}, "mean_basin_volumes_Å3": {"N": 15.5, "H": 3.4, "Cu": 10.6, "C": 9.3, "O": 16.9, "S": 5.1, "Cl": 26.8}}, "structure": {"cell": {"a": 7.261, "b": 7.187, "c": 12.534, "alpha": 97.1, "beta": 93.88, "gamma": 118.1}, "sites": [["N", "2i", 0.1009, 0.2879, 0.9526], ["N", "2i", 0.3055, 0.0899, 0.0464], ["N", "2i", 0.3734, 0.1925, 0.3215], ["H", "2i", -0.0094, 0.297, 0.902], ["H", "2i", 0.0425, 0.3375, 0.1926], ["H", "2i", 0.1394, 0.8896, 0.7978], ["H", "2i", 0.1414, 0.4002, 0.0207], ["H", "2i", 0.1176, 0.1898, 0.4632], ["H", "2i", 0.2328, 0.3332, 0.9155], ["H", "2i", 0.1868, 0.6806, 0.3705], ["H", "2i", 0.2425, 0.1914, 0.2866], ["H", "2i", 0.3394, 0.0017, 0.0939], ["H", "2i", 0.3759, 0.2444, 0.0872], ["H", "2i", 0.374, 0.0907, 0.9778], ["H", "2i", 0.4916, 0.2203, 0.2774], ["Cu", "1a", 0, 0, 0], ["C", "2i", 0.2701, 0.2169, 0.4987], ["C", "2i", 0.3149, 0.2421, 0.6099], ["C", "2i", 0.3392, 0.7085, 0.4064], ["C", "2i", 0.3836, 0.7337, 0.5176], ["C", "2i", 0.4192, 0.2257, 0.4307], ["C", "2i", 0.49, 0.7214, 0.3401], ["O", "2i", -0.0075, 0.8112, 0.8085], ["O", "2i", 0.2037, 0.6284, 0.1781], ["O", "2i", 0.444, 0.0827, 0.8271], ["O", "2i", 0.4863, 0.5485, 0.1427], ["S", "2i", 0.4315, 0.7022, 0.1993], ["Cl", "2i", 0.1163, 0.22, 0.6852], ["Cl", "2i", 0.192, 0.7145, 0.5977]], "relaxed_in": "r²SCAN+rVV10", "starting_structure": "a measured one from the Crystallography Open Database"}, "ground_state": {"method": "r²SCAN+rVV10", "program": "our DFT code", "energy_above_hull_meV_per_atom": 207, "magnetic_order": "ferromagnetic", "kind_of_order_is_decided_in_this_method": false}, "notes_on_the_results": {"notes": ["The basins leave out 3% of the cell, where the density is under 0.001 electrons per bohr³.", "The remaining notes are on the crystal's structure and ground state.", "Its volume ends 5% smaller than in the measured structure from which it began. The calculation leaves out thermal and zero-point expansion.", "The magnetic order is undecided, since the lowest states are too close to rank with confidence. The spins lie 7.2 Å or more apart and hardly couple, so they would be paramagnetic at all but the lowest temperatures.", "The gap depends on the order: in r²SCAN+rVV10 and on the same k-points, another state, with opposed spins and no net moment, has a gap that is 0.06 eV wider."]}, "run_times": {"this_property": ["Our DFT code, r²SCAN+rVV10 single point with Bader charges (57 atoms, 96 k-points, spin-polarised): 1.7 min on 16 vCPUs (AMD EPYC)."]}}